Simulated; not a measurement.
{"formula": "SrMg14VO16", "space_group": "Pmmm", "property": "band gap", "method": {"name": "HSE06, without phonons or spin–orbit coupling", "program": "dft", "known_error": "In our tests on seven magnetic oxides of Ti or V, HSE06's gap was 0.9 to 2.2 eV wider than the measured one."}, "notes": ["HSE06 can hold up moments and open a false gap in a compound that is really a metal, as many with one d electron or a mixed valence are.", "The remaining notes are on the crystal's structure and ground state.", "r²SCAN+U can choose the wrong magnetic order, or give one to a crystal that really has none."], "caution": "The crystal's structure or ground state is in some doubt; see the notes after the results.", "structure": {"cell": {"a": 4.341, "b": 8.545, "c": 8.62}, "sites": [["Sr", "1a", 0, 0, 0], ["Mg", "1e", 0, 0.5, 0], ["Mg", "1g", 0, 0.5, 0.5], ["Mg", "2o", 0.5, 0.2595, 0], ["Mg", "2p", 0.5, 0.2517, 0.5], ["Mg", "2s", 0.5, 0, 0.2583], ["Mg", "2t", 0.5, 0.5, 0.2514], ["Mg", "4u", 0, 0.2556, 0.255], ["V", "1c", 0, 0, 0.5], ["O", "1b", 0.5, 0, 0], ["O", "1d", 0.5, 0, 0.5], ["O", "1f", 0.5, 0.5, 0], ["O", "1h", 0.5, 0.5, 0.5], ["O", "2m", 0, 0.2725, 0], ["O", "2n", 0, 0.2569, 0.5], ["O", "2q", 0, 0, 0.2655], ["O", "2r", 0, 0.5, 0.2548], ["O", "4v", 0.5, 0.25, 0.2507]], "relaxed_in": "r²SCAN+U (U = 1 eV on V)", "starting_structure": "a calculated one from the Materials Project"}, "values": {"band_gap_eV": 2.3, "gap_type": null, "least_direct_gap_eV": null, "sizes_of_the_largest_moments_within_atomic_spheres_μB": {"V": 2.12}}, "ground_state": {"method": "r²SCAN+U", "program": "dft", "energy_above_hull_meV_per_atom": 112, "band_gap_eV": 1.64, "magnetic_order": "antiferromagnetic"}, "notes_on_the_results": {"notes": ["Whether the gap is direct is left open, since the calculated cell, of 64 atoms, is nearly 32 copies of a smaller one, whose bands it folds together.", "The remaining notes are on the crystal's structure and ground state.", "The lowest calculated mixture of competing phases rests on the fitted energy of V, with which that metal's compounds are usually off by 0.1 eV for each of its atoms, and seldom by over 0.3. Alloys and other metal-rich compounds of V are left out in r²SCAN+U, and one of them might lower the mixture."]}, "run_times": {"this_property": ["HSE06 single point (64 atoms, 2×2×2 k-mesh, spin-polarised): 42 s on 16 vCPUs (AMD EPYC)."]}}